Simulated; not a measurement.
{"title": "A matched pair for the selective deposition of Mo: Mo(NtBu)₂(NMe₂)₂, with no inhibitor, on Mo(110) and on Ta₂O₅", "precursor": "Mo(NtBu)₂(NMe₂)₂ [bis(tert-butylimido)bis(dimethylamido)molybdenum]", "co-reactant": "H₂ [hydrogen]", "series": ["Selective deposition: each precursor, with no inhibitor, on two surfaces. The first is bare Mo(110), and the second is amorphous Ta₂O₅ with 4.7 OH per nm²", "Selective deposition: Mo(NtBu)₂(NMe₂)₂ [bis(tert-butylimido)bis(dimethylamido)molybdenum], with no inhibitor, on two surfaces. The first is bare Mo(110), and the second is each member in turn"], "method": "Plane-wave PAW DFT, on periodic slabs. Learned potentials quenched any glass and proposed the poses and paths, and r²SCAN+rVV10 refined the lowest, so it gives the structures, bond lengths and charges. The other functionals' energies are single points on those structures, with hybrids only where the slab has a gap. A lower pose or path may exist, and only a few sorts of first reaction were searched.", "known_errors": "Such calculations failed our test of whether they predict a measured selectivity. A kinetic rule, which we fixed beforehand, turned their energies into a call of growth on one surface, on the other, or with no selectivity. It was right for 22 of 50 published cases (44%), where always saying “no selectivity” is right for 25. Of the 25 selective cases it got 6 and had 3 backwards, and it called 9 of the other 25 selective. Where all the functionals agreed it was right for 19 of 38. On 24 further cases it got 11, as does that same guess. This tests the slabs, the energies and that rule together, and says nothing of any one energy's accuracy. The simpler comparisons of rates that are given here weren't tested themselves, and neither they nor the methods' agreement should be read as a forecast of whether or where a film grows. Each surface is one small, ideal patch, which is taken to stay as it is. A rate is that of the most reactive site that was found, however scarce, so a face with few such sites can seem as reactive as one with many. Steps, grain boundaries, dirt, later reactions, the precursor's decomposition in the gas and the growth of nuclei are left out, so a ratio of first steps' rates isn't a film's selectivity. This method's transition states missed our check against measurements: r²SCAN+rVV10 put 18 of 19, mostly of small molecules on silicon and metals, lower against the gas than experiments do, and was off by 0.38 eV on average (76% of their mean size, or 3.7 decades in a rate at 250 °C), and rev-vdW-DF2 by 0.30 eV (59%). A second check judged r²SCAN+rVV10's mean errors by pass marks that we fixed beforehand. Its measurements are mostly of small molecules, and its desorptions mostly of weakly bound ones, near 200 K. The 55 free-energy barriers to desorption from metals were 22% off, mostly too high, which passes, but is no better than guessing one value for all (rev-vdW-DF2 was 30% off, mostly too low, and misses). Without Au and Ag r²SCAN+rVV10's error is 32%, which would miss. The 31 on bare oxides and graphite were 18% off, which passes (rev-vdW-DF2 was 29% off, and misses). The 20 prefactors of desorption were 1.5 decades off, mostly too high, which only just passes, but is no better than guessing one value for all. The 16 free-energy barriers to a first reaction on metals were 26% off, mostly too low, which misses (rev-vdW-DF2 was 26% off, mostly too low, and misses). The 14 free-energy barriers to a layer's decomposition on metals were 51% off, mostly too high, which misses, and is no better than guessing one value for all (rev-vdW-DF2 was 50% off, and misses). The worst was four times too high, in a perfect layer that left its fragments no free site, and 3 more layers gave no value. The 10 chances that a precursor reacts at a collision were 4.2 decades off, too high in 8, which misses, and is no better than guessing one value for all (rev-vdW-DF2 was 4.0 decades off, too high in 8, and misses). About half of those references are our estimates from the dose that saturates a face, whereas the calculation is for its best site. The 12 chances that H₂ or CH₄ reacts at a collision with a metal were 1.6 decades off, too high in 12, which passes (rev-vdW-DF2 was 1.0 decades off, too high in 10, and passes). The 43 full layers' densities were 27% off, which misses. On metals the outcome was right for 42 of 43 molecules that react on heating, and 18 of 27 that leave whole, which misses. Another 5 of its slowest cases hadn't ended. No rate was checked for a precursor of Mo, Ru or Hf, on a native oxide, or for any precursor on a layer. The Ta₂O₅ slab isn't in its lowest form. The values here count from the slab as it was prepared, unless they say otherwise.", "definitions": "Energies are electronic ones, in eV, with no zero-point term. A binding energy, a top and a reaction energy count from the surface and the molecule apart, and are negative where they lie lower. A reaction's top is its highest saddle, or what stands in for one, and its products may lie higher still. Its barrier is that top above the whole molecule's bound state, as it's given. No barrier was searched between that state and the gas or a path's start, so the desorption barrier is taken as the binding's size. A reaction's values are those of the site where its path was followed, and its product may lie lower at another. A table of the fastest reaction's rates takes each method's own fastest at each temperature. A star marks what is bound to the surface, and ·H a molecule or ligand that has taken up a hydrogen.", "rates": {"about": "Rates are by transition-state theory, from each named method's energies on r²SCAN+rVV10's structures, with a value for each temperature. The spread is the range of the methods' logarithms. rev-vdW-DF2 and optB88-vdW are close kin, so their agreement shows little. Gases are ideal, with their translation, rigid rotation, symmetry number and spin. Calculated vibrations are r²SCAN+rVV10's harmonic ones, of the whole molecule and of the surface's light atoms that it engages. A small imaginary one counts as real, and any under 50 cm⁻¹ is raised to that. Estimated vibrations come from a rule of ours, which turns a gas's rigid motions into soft vibrations and is fitted to calculated ones, so their prefactors are only typical ones. On 919 calculated states, most of them outside that fit, it misses the free energy's thermal part by 12% on average (about 13-fold in a rate at 280 °C), and by far more with bulky ligands, so it's shifted to match a like calculated state where there is one. Every site is taken to cover 0.2 nm², to match the calculated one, to ignore its neighbours and to trap each molecule that strikes it while it's empty. Desorption follows from that by detailed balance. “At once” marks a constant over kT/h, about 10¹³ s⁻¹, where this theory fails and no spread is given. A reaction's rate is how fast an unreacted site is converted for good, if that were its only reaction. A product can fall back until its by-product leaves, or until a further step uses it up, which is assumed to take a second. Only the time that a site spends unreacted is counted, so a rate can exceed that step's. A reaction with no barrier, whose product lies below the bound molecule, is taken straight from the gas, with no wait as that molecule, so its rate is an upper limit. An H atom that splits off an arriving molecule on a metal is assumed not to return. The rate includes the wait for a molecule, so it can't exceed the collisions, and methods that all reach that limit may still differ on the barrier. Tunnelling, other conformers and a weakly bound molecule's free gliding are left out, so the spread isn't the whole error. These are single steps on an ideal face, and not rates of growth.", "celsius": [150, 250, 350], "pressures_Pa": {"precursor": 10, "co-reactant": 100}}, "surfaces": {"Mo(110)": {"is": "bare Mo(110)", "work_function_eV": {"r²SCAN+rVV10": 4.75}}, "Ta₂O₅": {"is": "amorphous Ta₂O₅ with 4.7 OH per nm²", "note": "This is one patch of 1.3 nm² of one glass, whose sites differ from each other and from other patches'.", "slab's_band_edges_from_the_vacuum_eV": {"r²SCAN+rVV10": {"highest_filled": -6.63, "lowest_empty": -2.87}, "HSE06-D3(BJ)": {"highest_filled": -7.41, "lowest_empty": -2.54}}}}, "precursor_on_the_clean_surfaces": {"Mo(110)": {"cell": "1.54 nm², 88 atoms before the gas, 3×3 k-points and 510 eV", "whole_molecule": {"held_by": "4 bonds between its N and the face's Mo and 4 bonds between its Mo and the face's Mo", "shortest_distances_Å": {"its N to the face's Mo": 1.97, "its Mo to the face's Mo": 2.65}, "its_most_stretched_bond": "Mo–N, by 18%", "bader_charge_of_the_bound_molecule_e": -1.7, "binding_energy_eV": {"r²SCAN+rVV10": -5.3, "rev-vdW-DF2": -4.66, "optB88-vdW": -4.65, "spread": "0.65 eV (12%)"}, "vibrations": "calculated", "desorption": {"log10_prefactor_per_second_at_250_C": 24.0, "log10_rate_constant_per_second": {"r²SCAN+rVV10": [-39.7, -27.5, -19.2], "rev-vdW-DF2": [-32.1, -21.3, -14.1], "optB88-vdW": [-31.9, -21.2, -14.0], "spread": [7.8, 6.3, 5.2]}}}, "fastest_reaction_by_r²SCAN+rVV10_at_250_C": {"equation": "Mo(NtBu)₂(NMe₂)₂ → Mo(NtBu)(NMe₂)₂* + NtBu*", "sort": "scission of its Mo–NtBu bond", "lengths_at_its_top_Å": {"Mo–N, parting": 3.67}, "bader_charge_of_the_gas's_atoms_at_its_end_e": -1.91, "barrier_eV": {"r²SCAN+rVV10": 0.47, "rev-vdW-DF2": 0.46, "optB88-vdW": 0.43, "spread": "0.04 eV (9%)"}, "reaction_energy_eV": {"r²SCAN+rVV10": -6.19, "rev-vdW-DF2": -5.48, "optB88-vdW": -5.5, "spread": "0.71 eV (11%)"}, "vibrations": "calculated", "log10_prefactor_per_second_at_250_C": 13.8}, "log10_rate_of_the_fastest_reaction_per_site_per_second": {"r²SCAN+rVV10": [4.2, 4.1, 4.1], "rev-vdW-DF2": [4.2, 4.1, 4.1], "optB88-vdW": [4.2, 4.1, 4.1], "spread": [0.0, 0.0, 0.0]}, "other_reactions": [{"equation": "Mo(NtBu)₂(NMe₂)₂ → Mo(NtBu)₂(NMe₂)* + NMe₂*", "doubts": ["Some of these results are doubtful; see the notes after them."], "r²SCAN+rVV10": {"reaction_energy_eV": -5.79}, "notes_on_the_results": {"doubts": ["Its reaction energy is that of a lower form of the product, to which no way was calculated."]}}, {"equation": "Mo(NtBu)₂(NMe₂)₂ → C₁₂H₂₉MoN₄* + H*, by C–H scission", "doubts": ["Some of these results are doubtful; see the notes after them."], "r²SCAN+rVV10": {"reaction_energy_eV": -6.25}, "notes_on_the_results": {"doubts": ["Another proposed path, which might be lower, came to nothing in DFT.", "Its reaction energy is that of a lower form of the product, to which no way was calculated."]}}]}, "Ta₂O₅": {"cell": "1.27 nm², 102 atoms before the gas, 1×1 k-points and 540 eV", "doubts": ["Some of these results are doubtful; see the notes after them."], "whole_molecule": {"held_by": "1 bond between its N and the face's Ta and 1 bond between its Mo and the face's O", "shortest_distances_Å": {"its N to the face's Ta": 2.17, "its Mo to the face's O": 2.21}, "its_most_stretched_bond": "Mo–N, by 15%", "bader_charge_of_the_bound_molecule_e": 0.18, "binding_energy_eV": {"r²SCAN+rVV10": -1.92, "rev-vdW-DF2": -1.61, "optB88-vdW": -2.09, "HSE06-D3(BJ)": -2.06, "ωB97M-V": -2.04, "spread": "0.48 eV (25%)"}, "vibrations": "calculated", "desorption": {"log10_prefactor_per_second_at_250_C": 21.9, "log10_rate_constant_per_second": {"r²SCAN+rVV10": [0.6, 4.7, 7.4], "rev-vdW-DF2": [4.3, 7.7, 10.0], "optB88-vdW": [-1.4, 3.0, 6.0], "HSE06-D3(BJ)": [-1.0, 3.3, 6.3], "ωB97M-V": [-0.9, 3.5, 6.4], "spread": [5.7, 4.7, 4.0]}}}, "fastest_reaction_by_r²SCAN+rVV10_at_250_C": {"equation": "O–H* + Mo(NtBu)₂(NMe₂)₂ → O–Mo(NtBu)₂(NMe₂)* + HNMe₂", "doubts": ["Some of these results are doubtful; see the notes after them."], "sort": "exchange of its NMe₂ with the face's O–H", "reaction_energy_with_the_by_product_in_the_gas_eV": {"r²SCAN+rVV10": -1.38, "rev-vdW-DF2": -1.17, "optB88-vdW": -1.45, "HSE06-D3(BJ)": -1.58, "ωB97M-V": -1.44, "spread": "0.41 eV (30%)"}, "the_same_with_the_product_settled_to_a_lower_form_which_the_rates_do_not_use_eV": {"r²SCAN+rVV10": -1.51, "rev-vdW-DF2": -1.3, "optB88-vdW": -1.61, "HSE06-D3(BJ)": -1.76, "ωB97M-V": -1.58, "spread": "0.46 eV (30%)"}, "desorption_barrier_of_the_by_product_eV": {"r²SCAN+rVV10": 0.98, "rev-vdW-DF2": 0.86, "optB88-vdW": 1.03, "HSE06-D3(BJ)": 0.93, "ωB97M-V": 0.97, "spread": "0.17 eV (17%)"}, "vibrations": "calculated", "notes_on_the_results": {"doubts": ["No barrier was found on the path to its product, so its rate is an upper limit."]}}, "log10_rate_of_the_fastest_reaction_per_site_per_second": {"r²SCAN+rVV10": [4.2, 4.1, 4.1], "rev-vdW-DF2": [4.2, 4.1, 4.1], "optB88-vdW": [4.2, 4.1, 4.1], "HSE06-D3(BJ)": [4.2, 4.1, 4.1], "ωB97M-V": [4.2, 4.1, 4.1], "spread": [0.0, 0.0, 0.0]}, "other_reactions": [{"equation": "O–H* + Mo(NtBu)₂(NMe₂)₂ → O–Mo(NtBu)(NHtBu)(NMe₂)₂*", "doubts": ["Some of these results are doubtful; see the notes after them."], "r²SCAN+rVV10": {"reaction_energy_eV": -1.98}, "notes_on_the_results": {"doubts": ["At 250 °C its product mostly falls back.", "On its path the molecule comes near its periodic image, so the values include that contact."]}}], "notes_on_the_results": {"doubts": ["The bound molecule comes within 2.8 Å of its periodic image, so its energy includes that contact.", "The search for poses also met a reacted state (Mo(NtBu)₂(NMe₂)₂ → MoC₁₂H₃₀N₄(H)*, with what it took from the face in brackets) at about -2.5 eV in r²SCAN+rVV10, below the bound molecule and every product on the surface that is given. No path to it is given, so the molecule may be held more firmly than these values and rates suggest."]}}}, "co_reactant_on_the_clean_surface": {"Mo(110)": {"cell": "1.12 nm², 64 atoms before the gas, 3×3 k-points and 510 eV", "whole_molecule": {"held_by": "2 bonds between its H and the face's Mo", "shortest_distances_Å": {"its H to the face's Mo": 1.88}, "its_most_stretched_bond": "H–H, by 17%", "bader_charge_of_the_bound_molecule_e": -0.17, "binding_energy_eV": {"r²SCAN+rVV10": -0.5, "rev-vdW-DF2": -0.4, "optB88-vdW": -0.35, "spread": "0.15 eV (30%)"}, "vibrations": "calculated", "desorption": {"log10_prefactor_per_second_at_250_C": 14.5, "log10_rate_constant_per_second": {"r²SCAN+rVV10": [9.2, 10.2, 10.9], "rev-vdW-DF2": [10.3, 11.1, 11.7], "optB88-vdW": [10.9, 11.6, 12.1], "spread": [1.7, 1.4, 1.2]}}}, "fastest_reaction_by_r²SCAN+rVV10_at_250_C": {"equation": "H₂ → H* + H*", "sort": "scission of its H–H bond", "lengths_at_its_top_Å": {"H–H, parting": 1.06}, "bader_charge_of_the_gas's_atoms_at_its_end_e": -0.98, "barrier_eV": {"r²SCAN+rVV10": 0.05, "rev-vdW-DF2": 0.07, "optB88-vdW": 0.08, "spread": "0.03 eV"}, "top_eV": {"r²SCAN+rVV10": -0.45, "rev-vdW-DF2": -0.34, "optB88-vdW": -0.27, "spread": "0.18 eV (40%)"}, "reaction_energy_eV": {"r²SCAN+rVV10": -1.62, "rev-vdW-DF2": -1.41, "optB88-vdW": -1.33, "spread": "0.29 eV (18%)"}, "vibrations": "calculated"}, "log10_rate_of_the_fastest_reaction_per_site_per_second": {"r²SCAN+rVV10": [6.3, 6.2, 6.2], "rev-vdW-DF2": [6.3, 6.2, 6.1], "optB88-vdW": [6.2, 6.2, 6.1], "spread": [0.1, 0.0, 0.1]}}}, "co_reactant_on_what_the_precursor_leaves_at_250_C": {"Ta₂O₅": {"the_fragment": "It's the product of O–H* + Mo(NtBu)₂(NMe₂)₂ → O–Mo(NtBu)₂(NMe₂)* + HNMe₂. The fragment is taken as given. By r²SCAN+rVV10 at 250 °C and 10 Pa it forms at 10^4.1 s⁻¹ for each site. An atom that is called the face's may be the fragment's.", "cell": "1.27 nm², 139 atoms before the gas, 1×1 k-points and 540 eV", "doubts": ["Some of these results are doubtful; see the notes after them."], "whole_molecule": {"held_by": "no bond or hydrogen bond, going by distances", "shortest_distances_Å": {"its H to the face's H": 2.19}, "bader_charge_of_the_bound_molecule_e": 0.0, "binding_energy_eV": {"r²SCAN+rVV10": -0.12, "rev-vdW-DF2": -0.11, "optB88-vdW": -0.15, "HSE06-D3(BJ)": -0.15, "ωB97M-V": -0.14, "spread": "0.04 eV (33%)"}, "vibrations": "calculated", "desorption": {"log10_rate_constant_per_second": {"r²SCAN+rVV10": ["at once", "at once", 13.1], "rev-vdW-DF2": ["at once", "at once", "at once"], "optB88-vdW": [12.6, 12.7, 12.8], "HSE06-D3(BJ)": [12.7, 12.8, 12.9], "ωB97M-V": [12.8, 12.9, 12.9]}}}, "fastest_reaction_by_r²SCAN+rVV10_at_250_C": {"equation": "Mo(NtBu)₂(NMe₂)* + H₂ → MoH(NtBu)₂* + HNMe₂", "sort": "transfer of its hydrogen to the fragment's NMe₂", "lengths_at_its_top_Å": {"H–H, parting": 0.95, "H–N, forming": 1.5, "Mo–H, forming": 1.91}, "barrier_eV": {"r²SCAN+rVV10": 1.2, "rev-vdW-DF2": 1.26, "optB88-vdW": 1.31, "HSE06-D3(BJ)": 1.24, "ωB97M-V": 1.34, "spread": "0.14 eV (12%)"}, "top_eV": {"r²SCAN+rVV10": 1.08, "rev-vdW-DF2": 1.14, "optB88-vdW": 1.16, "HSE06-D3(BJ)": 1.09, "ωB97M-V": 1.2, "spread": "0.12 eV (11%)"}, "reaction_energy_with_the_by_product_in_the_gas_eV": {"r²SCAN+rVV10": 0.85, "rev-vdW-DF2": 0.87, "optB88-vdW": 1.0, "HSE06-D3(BJ)": 0.76, "ωB97M-V": 0.67, "spread": "0.33 eV (39%)"}, "desorption_barrier_of_the_by_product_eV": {"r²SCAN+rVV10": 1.29, "rev-vdW-DF2": 1.14, "optB88-vdW": 1.3, "HSE06-D3(BJ)": 1.27, "ωB97M-V": 1.33, "spread": "0.19 eV (15%)"}, "vibrations": "calculated", "log10_prefactor_per_second_at_250_C": 10.3}, "log10_rate_of_the_fastest_reaction_per_site_per_second": {"r²SCAN+rVV10": [-10.3, -7.8, -6.0], "rev-vdW-DF2": [-11.1, -8.4, -6.6], "optB88-vdW": [-11.4, -8.6, -6.7], "HSE06-D3(BJ)": [-10.5, -7.9, -6.2], "ωB97M-V": [-11.8, -8.9, -7.0], "spread": [1.5, 1.1, 1.0]}, "other_reactions": [{"equation": "Mo(NtBu)₂(NMe₂)* + H₂ → MoH(NtBu)(NHtBu)(NMe₂)*", "doubts": ["Some of these results are doubtful; see the notes after them."], "r²SCAN+rVV10": {"top_eV": 1.28, "reaction_energy_eV": -0.12}, "notes_on_the_results": {"doubts": ["At 250 °C its product mostly falls back.", "Its reaction energy is that of a lower form of the product, to which no way was calculated."]}}], "notes_on_the_results": {"doubts": ["D3's coefficients for Mo switch near these structures, by a step of about 0.10 eV for each such atom, so HSE06-D3(BJ)'s values are less sure."]}}}, "comparison": {"about": "These are calculated steps on ideal slabs, and no forecast of whether or where a film grows, even where the methods agree. A rule that we built on such steps called 22 of 50 published cases of selective deposition rightly (44%), where always saying “no selectivity” gets 25. What follows comes from the same states as the rates above. The precursor's uptake is how often an empty site gains it for at least a second. Where the bound molecule stays that long, every collision is assumed to count, less any that a calculated saddle before that state turns back. Otherwise it's the collisions times the chance of its likeliest reaction that leaves its central atom there. It has a range where a product can fall back or carry that atom off, or where the whole molecule, if it ignored its neighbours, would fill most sites but leaves within a second, as the further step that uses that state up takes a second or no time. Where r²SCAN+rVV10 has a by-product leave within that second, its calculated exit is the further step, and gives no range.", "log10_of_the_precursor's_uptake_on_Mo(110)_over_that_on_Ta₂O₅": {"r²SCAN+rVV10": [0.0, 0.0, 0.0], "rev-vdW-DF2": [0.0, 0.0, 0.0], "optB88-vdW": [0.0, 0.0, 0.0], "spread": [0.0, 0.0, 0.0]}, "at_250_C": "By r²SCAN+rVV10, on Mo(110) the precursor binds by 5.3 eV and stays, and is assumed to be taken up at every collision, which is an upper limit, as any barrier on its way in is left out. On Ta₂O₅ the precursor is taken up by reacting (O–H* + Mo(NtBu)₂(NMe₂)₂ → O–Mo(NtBu)₂(NMe₂)* + HNMe₂), at about 10^4 s⁻¹. On Ta₂O₅ DFT didn't search for a barrier on the way to that path's start, so the rate may be too high. Its calculated uptake is within tenfold on the two by all 3 methods. It's over 1 s⁻¹ on both by all 3 methods."}, "run_times": {"about": "Measured hours of all the calculations that this pair draws on, most of which other records share. A card is a GPU.", "programs": ["dft", "dft", "PET-MAD-S 1.6.0", "simple-dftd3 1.7"], "r²SCAN+rVV10": {"core_hours": 1867.8, "card_hours": 0.09}, "rev-vdW-DF2": {"core_hours": 90.09}, "optB88-vdW": {"core_hours": 87.26}, "HSE06-D3(BJ)": {"core_hours": 70.31, "card_hours": 0.01}, "ωB97M-V": {"core_hours": 193.29, "card_hours": 0.02}, "searches, and other runs": {"core_hours": 393.48, "card_hours": 0.16}}}